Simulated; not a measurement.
{"property": "adsorption energy", "adsorbate": "SiH2Cl2", "adsorbate_name": "dichlorosilane", "adsorbate_formula": "H2Cl2Si", "surface": "a free sheet of graphene", "series": ["Adsorption of the chlorosilanes on a free sheet of graphene, changing the number of Cl", "Adsorption of the disubstituted silanes, SiH2X2, on a free sheet of graphene, changing the group X", "Adsorption of SiH2Cl2 on layered materials, changing the material"], "definition": "The energy of the slab with one adsorbate, less those of the relaxed clean slab and the free adsorbate, so that a negative one means binding. It has no zero-point, thermal or spin–orbit term.", "method": "Plane-wave PAW DFT, with a dipole correction and Gaussian smearing of 0.2 eV, extrapolated to none. r²SCAN+rVV10 relaxed the slabs at a cutoff of 570 eV with a shifted 3×3 mesh. rev-vdW-DF2 and RPBE-D3 are self-consistent single points on those structures, at 510 eV. D3 is the dftd3 library's, with zero damping for RPBE. The free adsorbate is in a box, at Γ with 0.01 eV of smearing. The DFT code's cutoffs are the middle of a smooth edge, and its single points have its search for lower electronic states. The slab's runs have no spin.", "slab": "The sheet has the bulk crystal's lattice, and one atom is held so that it can't drift. Its cell has 50 C, and one adsorbate on one side, which is 0.77 per nm².", "search": "The learned potential PET-MAD with D3 and another learned potential proposed poses from 208 starts and 48 further moves. DFT took a few steps in 10 trials, and went on to relax 4. The search was for the whole molecule, and didn't look for its reactions, whose products may lie much lower. Starts were put in contact, so a barrier may lie between the gas and a structure here.", "known_errors": "Against 9 measured energies of hydrocarbons, N₂ and CO on graphite or graphene, r²SCAN+rVV10 passed our check. It missed them by 0.01 eV on average (3% of their mean), and changes between like cases by 0.02 eV (7%). The other methods' errors in the energies were 6% in rev-vdW-DF2 and 6% in RPBE-D3. None of those adsorbates had Cl or Si, so this case counts as unchecked. In 76 adsorptions of molecules on silicon and, less often, its oxide and nitride, mostly weak ones, the mean differences from our values corrected to CCSD(T) were 8% (0.05 eV) for r²SCAN+rVV10, 10% for rev-vdW-DF2, 12% for ωB97M-V, 15% for RPBE-D3 and 17% for HSE06-D3. In 70 random cases, two searches that were at least as thorough as this one differed by over 0.05 eV in five (by up to 1.2 eV, or about 50%), and in a sixth only one of them found a minimum with the molecule whole. So a lower structure is missed in a few per cent or more. In 25 cases, 1.3 to 2 times the area moved the energy by 0.02 eV on average (1%), and 0.19 at most. In 27 cases on nine crystalline faces, a slab half as thick again moved it by 0.01 eV on average (1%) and 0.08 at most, but on rutile TiO₂(110) the thickness moved it by up to 0.3 eV (12%).", "adsorption_energy_eV": {"r²SCAN+rVV10": -0.33, "rev-vdW-DF2": -0.32, "RPBE-D3": -0.32}, "agreement": "The 3 functionals agree on the sign. They span 0.01 eV, or 3% of r²SCAN+rVV10's value.", "in_r²SCAN+rVV10": {"geometry": {"about": "A bond here is a distance within 0.4 Å of the sum of two covalent radii, or 0.3 Å with H.", "binding": "No atom of it is within bonding distance of the surface, and it has no ordinary hydrogen bond.", "pair_that_comes_nearest_to_a_bond_ang": {"adsorbate Cl to surface C": 3.56}, "height_of_its_lowest_Cl_over_the_outermost_C_ang": 3.39, "its_most_changed_bonds_free_and_adsorbed_ang": {"Si–Cl": [[2.04, 2.042], [2.04, 2.042]], "Si–H": [[1.473, 1.473], [1.473, 1.473]]}, "largest_move_in_the_slab_but_for_H_ang": {"C": 0.02}, "shortest_distance_to_its_periodic_images_ang": 8.93}, "parts_of_the_energy_eV": {"straining_the_slab": 0.0, "straining_the_adsorbate": 0.0, "joining_the_two_in_those_shapes": -0.33}, "rVV10's_term_within_the_whole_eV": -0.21, "bader_charges_e": {"net_on_the_adsorbate's_atoms": 0.0}, "dipole_of_the_free_adsorbate_debye": 1.12, "work_function_clean_and_covered_eV": [4.27, 4.22], "vibrations": {"about": "Harmonic and unscaled. The slab is fixed. Modes against the surface are rough, and those under 100 cm⁻¹ aren't listed.", "free_per_cm": [2277, 2264, 956, 874, 713, 596, 584, 522, 186], "adsorbed_per_cm": [2279, 2264, 954, 864, 707, 597, 576, 520, 186], "change_of_zero_point_energy_on_adsorption_eV": 0.01}, "other_relaxed_structures": [{"binding": "No atom of it is within bonding distance of the surface, and it has no ordinary hydrogen bond.", "energy_from_the_same_zero_eV": -0.29}], "structure": {"about": "In Å, from the slab's nearest atom, with z along the outward normal.", "cell_ang": [[12.274, 0.0, 0.0], [-6.137, 10.629, 0.0], [0.0, 0.0, 21.0]], "adsorbate": ["Si -0.01 -2.41 3.70", "H -0.02 -1.95 5.10", "H -0.02 -1.29 2.73", "Cl -1.67 -3.56 3.39", "Cl 1.67 -3.52 3.40"], "nearest_atoms_of_the_slab": ["C 0.00 0.00 0.00", "C -1.23 -0.71 0.00", "C 1.23 -0.71 0.00", "C -1.23 -2.13 -0.01", "C 1.23 -2.13 -0.01", "C 0.00 -2.83 -0.01", "C -2.46 -4.25 -0.01", "C -2.46 -2.83 -0.01", "C 2.46 -2.83 -0.01", "C 2.45 -4.25 -0.01", "C -1.23 -4.96 -0.01", "C 1.23 -4.96 -0.01", "C 0.00 1.42 0.01", "C 0.00 -4.25 -0.01", "C -2.46 0.00 0.00"]}}, "orbital_levels_from_the_vacuum_eV": {"about": "An empty level within 1.2 eV of the vacuum is left out.", "r²SCAN+rVV10": {"free_adsorbate": {"highest_filled": -8.08}}}, "runs_below": "They are those on the slab with its adsorbate, and any that ran out of memory. The references' had like inputs, and are left out with their warnings. The first steps were stopped after six on purpose, which the DFT code can call a failure.", "run_times": ["relaxations with a learned potential, and not DFT (55 atoms): 18 s on one shared H100.", "search for poses with the learned potential PET-MAD-S 1.6.0 and D3 (55 atoms): 811 s on 16 vCPUs (AMD EPYC).", "r²SCAN+rVV10 first steps from several poses in the DFT code, 3 runs (55 atoms): 255 to 507 s each on 8 vCPUs (AMD EPYC).", "r²SCAN+rVV10 relaxation, 3 runs (55 atoms): 39 to 405 s each on 8 vCPUs (AMD EPYC, Intel Xeon).", "r²SCAN+rVV10 forces at displaced structures, for vibrations, in the DFT code (55 atoms): 1,314 s on 8 vCPUs (AMD EPYC).", "r²SCAN+rVV10 single point, 2 runs (55 atoms): 46 to 106 s each on 8 vCPUs (AMD EPYC).", "rev-vdW-DF2 and RPBE single points (55 atoms): 70 s on 8 vCPUs (Intel Xeon)."]}